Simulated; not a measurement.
{"property": "core-level binding energies and their shifts (XPS)", "surface": "bare amorphous InGaZnO₄", "species": "MgCp2 (bis(cyclopentadienyl)magnesium), after a reaction on the surface. It is split into C5H5Mg (bonded to the surface's O and Zn) and C5H5 (bonded to the surface's In). Within the adsorbate 5 Mg–C bonds opened. Within the slab 1 In–O bond opened and 1 Zn–O bond formed.", "structure_from": "r²SCAN+rVV10 in our DFT code relaxed it, after a search with a learned potential. That search was for the whole adsorbate and met this product on the way, so other products may lie lower, and the barrier to it wasn't calculated. In that functional it lies at -3.21 eV from the clean slab and the free adsorbate.", "series": ["Core levels of the products of the adsorption of the compounds MCp2 on bare amorphous InGaZnO₄, changing the central atom M"], "slab": "The slab was cut from a glass that the learned potential PET-MAD-S 1.6 quenched from the melt, and that r²SCAN+rVV10 relaxed to zero stress. Its lower part is held, and carries three split water molecules. That potential placed the water, and annealed the slab, and r²SCAN+rVV10 then chose among several forms. Here its cell has 51 O, 12 Zn, 12 In, 12 Ga, 16 H, Mg and 10 C in all, on 1.16 nm², which makes 0.86 of the added species per nm². This is one patch of 1.2 nm² of one glass, whose sites differ from each other and from other patches'.", "definition": "A binding energy is the energy that takes one electron out of that atom's core shell, with the other electrons relaxed and the nuclei held, as in the main line of an X-ray photoelectron spectrum (XPS). It counts from the clean face's vacuum level, with the substrate's own lines held where they are on the clean face, as spectra are aligned in practice. A measured spectrum counts from the sample's Fermi level, and so lies several eV lower, so it's the distances between the lines here, the substrate's included, that compare with one. A shift is this line less the other, so that a positive one is a higher binding energy. Its initial-state part is the change in the depth of the shell's Kohn–Sham level without a hole, and its final-state part is the rest, which is negative where the hole is better screened. Satellites, multiplets and vibrations are left out.", "method": "Plane-wave PAW DFT in VASP 6.6.1, in r²SCAN, HSE06 and PBEsol, all on that one structure, with a cutoff of 450 eV, real-space projectors, Gaussian smearing of 0.05 eV, the Γ point, and the Coulomb kernel cut off across the vacuum. The PAW files are O, Zn, In_d, Ga_d, H, Mg_GW and C. Each energy is the difference of two self-consistent total energies, with and without the hole (ΔSCF). The hole is spherical and has no spin, and the rest of the core is frozen. The runs have no spin. The electron leaves the slab. Our own classical correction turns the thin slab, with a hole in every cell, into a thick solid with one hole. It treats the hole as a charge in a layered dielectric (after Komsa and Pasquarello, Phys. Rev. Lett. 110, 095505, 2013), whose permittivity is the slab's own answer to a field in r²SCAN. With a hole the bands' fillings are held, with few or no empty bands, so VASP's warnings of too few bands and of their order are expected. The energy is minimised until a step gains under 3 meV, or for at most 16 steps (twice, if those still gain over 30), in PBEsol from the ground state's orbitals, and then in each other functional from the last one's. That aims at the state which grows out of the ground state, though where the hole pulls an empty level down, electrons can drift into it. Charges are Bader's, from critic2, and count the hole's own. They're only a rough guide to a shift, since a hole makes its atom's basin swell, and the border between two atoms of one element moves easily. So a species' gain of Bader electrons overstates what the hole draws from the slab, most of all where its atom is bonded to the surface. A bond here is a distance within about 0.4 Å of the sum of two covalent radii.", "scale": "The calculation gives only differences, so each functional is made to match one measured line of each element, which no shift depends on: Mg 2p3/2 at 49.5 eV from the Fermi level in magnesium (as given by the X-Ray Data Booklet), with HSE06 made to match r²SCAN on MgCp2 gas instead; C 1s at 290.84 eV in CH4 gas (as given by Wang and Chong, 2025); Zn 2p3/2 at 1021.8 eV from the Fermi level in zinc (as given by the X-Ray Data Booklet), with HSE06 made to match r²SCAN on ZnMe2 gas instead; In 3d5/2 at 443.9 eV from the Fermi level in indium (as given by the X-Ray Data Booklet), with HSE06 made to match r²SCAN on InMe3 gas instead; O 1s at 539.9 eV in H2O gas (as given by Ozaki et al., 2016); Ga 2p3/2 at 1116.4 eV from the Fermi level in gallium (as given by the X-Ray Data Booklet), with HSE06 made to match r²SCAN on GaMe3 gas instead. ", "known_errors": "Our lab check was on OH, water and small molecules on oxides, half of them on TiO₂. r²SCAN missed 14 measured shifts between two lines of one element in one sample by 0.30 eV on average, or 11% of their mean size (HSE06 by 0.31 eV and PBEsol by 0.29 eV), and by 1.1 at most, and had the right sign in 14 of the 14 of 0.2 eV or more. It missed 4 distances between lines of unlike elements by 0.34 eV on average, or 0.16% (HSE06 by 0.26 eV and PBEsol by 0.53 eV), and by 0.5 at most. That met our own marks. It had no case like this one, with such a species on this sort of substrate, so these values' errors may be larger. The scale of Mg, Zn, In and Ga is set in a metallic crystal, and carries over to other materials less well. On such scales r²SCAN's binding energies of gases were off from measurements by -0.1 to +0.1 eV for Sn, -1.2 to -0.3 eV for Ti, -1.1 to -0.3 eV for Cr, +0.3 to +0.4 eV for Fe and +0.2 to +0.9 eV for Co (at most 0.3%), and no other element was tested. A distance between such a line and another element's has that error too, and shifts between like compounds should be surer. On the molecules by which we chose the PAW files, r²SCAN's shifts differed on average from those of all-electron PySCF, whose whole core relaxes, by 0.29 eV for Mg (12%; 4 molecules; 0.07 eV in the final-state part alone), 0.05 eV for C (1%; 10 molecules; 0.03 eV in the final-state part alone), 0.14 eV for Zn (6%; 3 molecules; 0.29 eV in the final-state part alone), 0.04 eV for In (2%; 3 molecules; 0.08 eV in the final-state part alone), 0.03 eV for O (2%; 8 molecules; 0.05 eV in the final-state part alone) and 0.04 eV for Ga (2%; 4 molecules; 0.29 eV in the final-state part alone). In tests on a few insulators and semiconductors, a line moved by 0.03 eV on average and 0.16 at most with the holes twice as far apart, at the same coverage (21 holes, in PBEsol); by 0.03 eV on average and 0.10 at most with a thicker slab (9 holes, in PBEsol); by 0.01 eV on average and 0.08 at most with a finer k-mesh (15 holes, in PBEsol); by 0.03 eV on average and 0.13 at most with a cutoff of 600 eV and exact projectors (9 holes, in r²SCAN). Between our thin slabs of one compound, the distance of the substrate's own lines from each other varies by up to about 0.4 eV (0.7 in SrTiO₃). No shift of a surface species from a free molecule was checked against measurements, and such a one also has the error of the face's vacuum level. The lines are for this coverage, and include the field of the species in the other cells. In three PBEsol tests outside metals, a quarter of the coverage moved a line by 0.14 to 0.37 eV, or 14 to 27% of the species' change to the vacuum level. A line also depends on its structure: bonds 0.02 Å shorter moved one molecule's Hf 4f by 0.22 eV.", "not_calculated": "The lines of 3 further sorts of atom in or beside the species.", "substrate": {"about": "Its own lines are of a hole on one atom near the clean slab's middle, which is only 5 Å under its outermost atoms, moved by their initial-state shifts to the mean of that element's atoms there.", "binding_energy_eV": {"In 3d5/2": {"r²SCAN": 450.38, "HSE06": 450.5, "PBEsol": 450.19}, "Ga 2p3/2": {"r²SCAN": 1123.01, "HSE06": 1123.15, "PBEsol": 1122.76}, "Zn 2p3/2": {"r²SCAN": 1027.16, "HSE06": 1027.3, "PBEsol": 1027.0}, "O 1s": {"r²SCAN": 536.04, "HSE06": 536.05, "PBEsol": 536.09}}, "standard_deviation_of_those_atoms'_levels_in_r²SCAN_eV": {"In": 0.25, "Ga": 0.2, "Zn": 0.23, "O": 0.27}, "electronic_permittivity_in_the_slab's_middle_in_r²SCAN": 4.2, "change_of_the_vacuum_level_from_the_clean_face's_in_r²SCAN_eV": -0.42}, "lines": [{"line": "Mg 2p3/2", "atom": "Mg1", "which_is": "Mg in C5H5Mg, bonded to 3 C, and to 3 O of the surface", "atoms_like_it_with_itself": 1, "bond_lengths_ang": {"C": [2.32, 2.43, 2.52], "surface O": [1.95, 1.95, 2.11]}, "height_over_the_clean_face's_outermost_heavy_atom_ang": -0.5, "binding_energy_eV": {"r²SCAN": 56.07, "HSE06": 56.16, "PBEsol": 55.82}, "shifts": [{"from": "free MgCp2's Mg bonded to 10 C", "eV": {"r²SCAN": -0.59, "HSE06": -0.5, "PBEsol": -0.69}, "initial-state_part_in_r²SCAN_eV": 0.46, "final-state_part_in_r²SCAN_eV": -1.05}], "in_r²SCAN": {"bader_charge_without_and_with_the_hole_e": [1.66, 2.2], "species'_gain_of_bader_electrons_with_the_hole": 0.21, "correction_for_the_hole's_images_already_included_eV": 2.79}}, {"line": "C 1s", "atom": "C2", "which_is": "C in C5H5Mg, bonded to H and 2 C, and to Zn of the surface", "atoms_like_it_with_itself": 1, "bond_lengths_ang": {"H": [1.09], "C": [1.44, 1.44], "surface Zn": [2.15]}, "height_over_the_clean_face's_outermost_heavy_atom_ang": 0.5, "binding_energy_eV": {"r²SCAN": 289.96, "HSE06": 290.01, "PBEsol": 290.02}, "shifts": [{"from": "free MgCp2's C bonded to H, 2 C and Mg", "eV": {"r²SCAN": -0.01, "HSE06": 0.0, "PBEsol": -0.06}, "initial-state_part_in_r²SCAN_eV": 1.24, "final-state_part_in_r²SCAN_eV": -1.25}], "in_r²SCAN": {"bader_charge_without_and_with_the_hole_e": [-0.29, -1.32], "species'_gain_of_bader_electrons_with_the_hole": 0.25, "correction_for_the_hole's_images_already_included_eV": 2.9}}, {"line": "C 1s", "atom": "C3", "which_is": "C in C5H5, bonded to H and 2 C, and to In of the surface", "atoms_like_it_with_itself": 1, "bond_lengths_ang": {"H": [1.08], "C": [1.46, 1.47], "surface In": [2.21]}, "height_over_the_clean_face's_outermost_heavy_atom_ang": 1.1, "binding_energy_eV": {"r²SCAN": 289.78, "HSE06": 289.87, "PBEsol": 289.9}, "shifts": [{"from": "free MgCp2's C bonded to H, 2 C and Mg", "eV": {"r²SCAN": -0.19, "HSE06": -0.14, "PBEsol": -0.18}, "initial-state_part_in_r²SCAN_eV": 1.22, "final-state_part_in_r²SCAN_eV": -1.41}], "in_r²SCAN": {"bader_charge_without_and_with_the_hole_e": [-0.3, -1.27], "species'_gain_of_bader_electrons_with_the_hole": 0.41, "correction_for_the_hole's_images_already_included_eV": 2.94}}, {"line": "C 1s", "atom": "C4", "which_is": "C in C5H5Mg, bonded to H, 2 C and Mg", "atoms_like_it_with_itself": 3, "bond_lengths_ang": {"H": [1.08], "C": [1.4, 1.43], "Mg": [2.32]}, "height_over_the_clean_face's_outermost_heavy_atom_ang": 1.8, "binding_energy_eV": {"r²SCAN": 290.1, "HSE06": 290.18, "PBEsol": 290.14}, "shifts": [{"from": "free MgCp2's C bonded to H, 2 C and Mg", "eV": {"r²SCAN": 0.13, "HSE06": 0.17, "PBEsol": 0.06}, "initial-state_part_in_r²SCAN_eV": 1.25, "final-state_part_in_r²SCAN_eV": -1.12}], "in_r²SCAN": {"bader_charge_without_and_with_the_hole_e": [-0.19, -1.31], "species'_gain_of_bader_electrons_with_the_hole": 0.21, "range_of_the_like_atoms'_initial-state_shifts_from_this_one_eV": [-0.17, 0.12], "correction_for_the_hole's_images_already_included_eV": 2.99}}, {"line": "C 1s", "atom": "C5", "which_is": "C in C5H5, bonded to H and 2 C", "atoms_like_it_with_itself": 4, "bond_lengths_ang": {"H": [1.08], "C": [1.37, 1.44]}, "height_over_the_clean_face's_outermost_heavy_atom_ang": 0.9, "binding_energy_eV": {"r²SCAN": 289.36, "HSE06": 289.43, "PBEsol": 289.4}, "shifts": [{"from": "free MgCp2's C bonded to H, 2 C and Mg", "eV": {"r²SCAN": -0.61, "HSE06": -0.58, "PBEsol": -0.68}, "initial-state_part_in_r²SCAN_eV": 0.57, "final-state_part_in_r²SCAN_eV": -1.18}], "in_r²SCAN": {"bader_charge_without_and_with_the_hole_e": [-0.01, -1.22], "species'_gain_of_bader_electrons_with_the_hole": 0.26, "range_of_the_like_atoms'_initial-state_shifts_from_this_one_eV": [-0.06, 0.12], "correction_for_the_hole's_images_already_included_eV": 2.96}}, {"line": "C 1s", "atom": "C6", "which_is": "C in C5H5Mg, bonded to H and 2 C", "atoms_like_it_with_itself": 1, "bond_lengths_ang": {"H": [1.08], "C": [1.39, 1.44]}, "height_over_the_clean_face's_outermost_heavy_atom_ang": 0.7, "binding_energy_eV": {"r²SCAN": 289.86, "HSE06": 289.97, "PBEsol": 289.9}, "shifts": [{"from": "free MgCp2's C bonded to H, 2 C and Mg", "eV": {"r²SCAN": -0.11, "HSE06": -0.04, "PBEsol": -0.18}, "initial-state_part_in_r²SCAN_eV": 1.19, "final-state_part_in_r²SCAN_eV": -1.3}], "in_r²SCAN": {"bader_charge_without_and_with_the_hole_e": [-0.18, -1.26], "species'_gain_of_bader_electrons_with_the_hole": 0.21, "correction_for_the_hole's_images_already_included_eV": 2.93}}, {"line": "Zn 2p3/2", "atom": "Zn7", "which_is": "surface Zn bonded to 3 O, and to C of the species", "atoms_like_it_with_itself": 1, "bond_lengths_ang": {"O": [1.94, 2.0, 2.04], "species C": [2.15]}, "height_over_the_clean_face's_outermost_heavy_atom_ang": -1.7, "binding_energy_eV": {"r²SCAN": 1027.51, "HSE06": 1027.61, "PBEsol": 1027.37}, "shifts": [{"from": "the substrate's own line", "eV": {"r²SCAN": 0.35, "HSE06": 0.32, "PBEsol": 0.37}, "initial-state_part_in_r²SCAN_eV": 0.61, "final-state_part_in_r²SCAN_eV": -0.26}], "in_r²SCAN": {"bader_charge_without_and_with_the_hole_e": [1.18, 1.71], "correction_for_the_hole's_images_already_included_eV": 2.72}}, {"line": "In 3d5/2", "atom": "In8", "which_is": "surface In bonded to 3 O, and to C of the species", "atoms_like_it_with_itself": 1, "bond_lengths_ang": {"O": [1.97, 2.15, 2.21], "species C": [2.21]}, "height_over_the_clean_face's_outermost_heavy_atom_ang": -0.5, "binding_energy_eV": {"r²SCAN": 450.23, "HSE06": 450.28, "PBEsol": 450.13}, "shifts": [{"from": "the substrate's own line", "eV": {"r²SCAN": -0.15, "HSE06": -0.22, "PBEsol": -0.06}, "initial-state_part_in_r²SCAN_eV": -0.03, "final-state_part_in_r²SCAN_eV": -0.12}], "in_r²SCAN": {"bader_charge_without_and_with_the_hole_e": [1.62, 1.97], "correction_for_the_hole's_images_already_included_eV": 2.81}}, {"line": "O 1s", "atom": "O9", "which_is": "surface O bonded to Zn and 2 In, and to Mg of the species", "atoms_like_it_with_itself": 1, "bond_lengths_ang": {"Zn": [1.91], "In": [2.21, 2.25], "species Mg": [2.11]}, "height_over_the_clean_face's_outermost_heavy_atom_ang": -1.8, "binding_energy_eV": {"r²SCAN": 535.84, "HSE06": 535.81, "PBEsol": 535.92}, "shifts": [{"from": "the substrate's own line", "eV": {"r²SCAN": -0.2, "HSE06": -0.23, "PBEsol": -0.17}, "initial-state_part_in_r²SCAN_eV": 0.03, "final-state_part_in_r²SCAN_eV": -0.23}], "in_r²SCAN": {"bader_charge_without_and_with_the_hole_e": [-1.33, -0.84], "correction_for_the_hole's_images_already_included_eV": 2.69}}, {"line": "O 1s", "atom": "O10", "which_is": "surface O bonded to Ga, Zn and In, and to Mg of the species", "atoms_like_it_with_itself": 1, "bond_lengths_ang": {"Ga": [1.9], "Zn": [2.04], "In": [2.18], "species Mg": [1.95]}, "height_over_the_clean_face's_outermost_heavy_atom_ang": -2.0, "binding_energy_eV": {"r²SCAN": 536.33, "HSE06": 536.33, "PBEsol": 536.39}, "shifts": [{"from": "the substrate's own line", "eV": {"r²SCAN": 0.29, "HSE06": 0.28, "PBEsol": 0.31}, "initial-state_part_in_r²SCAN_eV": 0.18, "final-state_part_in_r²SCAN_eV": 0.11}], "in_r²SCAN": {"bader_charge_without_and_with_the_hole_e": [-1.36, -0.84], "correction_for_the_hole's_images_already_included_eV": 2.67}}], "agreement_of_the_functionals": {"shifts_whose_sign_they_agree_on": 6, "shifts_whose_sign_they_disagree_on": 0, "other_shifts_within_0.1_eV_of_zero_in_one_or_more": 4, "their_mean_span": "0.10 eV, or 36% of the shifts' mean size"}, "clean_face's_top_atoms'_binding_energies_in_r²SCAN_eV": ["Zn bonded to 3 O, 3.0 Å deep: 1027.48", "Zn bonded to 3 O, 1.9 Å deep: 1028.13", "O bonded to Ga and In, 0.0 Å deep: 535.19", "In bonded to 4 O, 1.1 Å deep: 450.23", "O bonded to 2 Ga and Zn, 3.1 Å deep: 536.43", "O bonded to Zn and 2 Ga, 0.9 Å deep: 537.14", "O bonded to Ga, Zn and In, 2.0 Å deep: 536.06", "O bonded to Ga, Zn and In, 2.1 Å deep: 536.50", "O bonded to 3 Ga, 2.8 Å deep: 535.98", "O bonded to 3 Ga, 1.5 Å deep: 537.15", "O bonded to 2 Ga, 0.4 Å deep: 535.70"], "structure": {"about": "In Å, with z along the outward normal. The atoms with lines are numbered, and the rest of the species and the slab's nearest atoms follow.", "cell_ang": [[10.829, 0.0, 0.0], [0.318, 10.751, 0.0], [0.0, 0.0, 24.0]], "atoms": ["Mg1 0.00 0.00 0.00", "C2 -1.41 -2.15 0.95", "C3 3.21 -0.84 1.60", "C4 -0.24 -0.64 2.22", "C5 5.25 -1.86 1.41", "C6 -2.24 -0.99 1.16", "Zn7 -1.42 -2.09 -1.20", "In8 2.84 0.55 -0.08", "O9 1.47 -0.60 -1.38", "O10 -1.17 -0.10 -1.56", "C 5.39 -0.72 2.27", "C 4.18 -0.11 2.41", "C 3.95 -1.96 1.01", "H 6.04 -2.57 1.17", "H 6.32 -0.41 2.73", "H 3.96 0.75 3.02", "H 2.21 -1.02 1.99", "H 3.50 -2.77 0.43", "C -0.17 -1.91 1.63", "C -1.51 -0.06 1.90", "H 0.63 -2.62 1.74", "H 0.52 -0.17 2.83", "H -1.85 0.92 2.20", "H -3.23 -0.85 0.76", "H -1.82 -3.16 0.83", "Ga -2.17 1.48 -1.93", "Zn 1.92 -2.39 -1.85", "O -3.29 -2.19 -1.71", "O 1.00 1.67 0.10", "O 4.14 1.87 -0.75", "O -0.04 -3.25 -2.05", "In 0.27 -0.03 -3.19", "O 2.63 -4.06 -1.26", "O -3.31 -4.90 0.15", "O -1.28 1.46 -3.57", "Ga -3.69 -3.93 -1.35", "O -3.90 0.96 -1.98", "O 2.69 -2.27 -3.66", "O -1.46 2.93 -1.03", "Ga -0.46 -3.46 -3.83", "O 1.95 0.64 -4.26", "Ga -2.06 -5.95 -0.70", "Ga 5.10 1.44 -2.17", "O -2.35 -4.98 -2.28", "Ga 0.49 3.14 -0.77", "O -0.28 -5.89 -0.16", "O -0.41 -1.66 -4.37", "Ga 3.36 -0.64 -4.13", "Zn 4.05 -4.45 -2.39"]}, "run_times": ["the ground state of a slab in VASP, in PBEsol and then r²SCAN and then HSE06, with its answer to a field (114 atoms): 1,179 s on 16 vCPUs (AMD EPYC).", "a core hole of a slab in VASP, in PBEsol and then r²SCAN and then HSE06, 10 runs (114 atoms): 827 to 1,435 s each on 16 vCPUs (AMD EPYC, Intel Xeon)."]}